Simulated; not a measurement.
{"formula": "RhPt4Cu4", "space_group": "I4/mmm", "property": "relaxed structure and formation energy", "method": {"name": "r²SCAN", "program": "dft", "known_error": "On alloys and other crystals with few anions or none in our tests, it missed measured formation enthalpies by 0.05 eV per atom and volumes by 1.5% on average. Its competing phases and elements may have used any of our builds. Put on one zero, their energies agreed within 0.13 meV per atom in nine of ten, but about one magnetic run in fifty ended in another state."}, "notes": ["A learned potential took the relaxation's first steps, and DFT finished it. No distortion of lower symmetry was looked for, except any that an order of spins or orbitals brings, so the crystal may be unstable against one.", "The values with spin–orbit coupling rest on a further run, with no atom moved. All the others leave it out.", "The hull is built from a list of measured and predicted phases of these elements, in the same method. Most of those were relaxed by a learned potential and then loosely by DFT, which in a few left the potential's cell as it was.", "In our tests the cohesive energies of 22 transition metals missed by 0.4 eV per atom on average, and a compound carries its elements' errors in proportion.", "The states at the Fermi level are averaged over about 0.1 eV.", "The formation energy is relative to fcc Rh, fcc Pt and fcc Cu.", "Our list of phases has no other structure of this formula, so none was compared."], "values": {"formation_energy_eV_per_atom": -0.07, "energy_above_hull_meV_per_atom": 94, "cohesive_energy_eV_per_atom": 4.93, "band_gap_eV": 0.0, "states_at_fermi_level_per_eV_per_atom": 0.83, "unenhanced_sommerfeld_coefficient_mJ_per_K2_per_mol_of_atoms": 1.95, "density_g_per_cm3": 15.39, "volume_Å3_per_atom": 13.63, "magnetic_order": "none", "formation_energy_with_spin_orbit_eV_per_atom": -0.071, "band_gap_with_spin_orbit_eV": 0.0, "states_at_fermi_level_with_spin_orbit_per_eV_per_atom": 0.75, "dimensions_of_bonding": 3, "is_polar": false, "nearest_neighbours_Å": {"Cu–Cu": 2.57, "Pt–Pt": 2.66, "Rh–Pt": 2.7}, "neighbours": {"Rh": "8 Pt at 2.70 Å and 4 Cu at 2.72 Å [cuboctahedron]", "Pt": "4 Pt (2 at 2.66 and 2 at 2.70 Å), 6 Cu (2 at 2.66 and 4 at 2.71 Å) and 2 Rh at 2.70 Å [cuboctahedron]", "Cu": "5 Cu (1 at 2.57 and 4 at 2.64 Å), 6 Pt (2 at 2.66 and 4 at 2.71 Å) and 1 Rh at 2.72 Å [cuboctahedron]"}, "shortest_distances_of_other_pairs_Å": {"Rh–Rh": 3.82}, "lowest_mixture_of_other_formulas": [{"formula": "PtCu", "space_group": "R-3m", "share_of_atoms": 0.889, "formation_energy_eV_per_atom": -0.184, "structure_is_from": "the Materials Project"}, {"formula": "Rh", "share_of_atoms": 0.111}], "energy_above_that_mixture_meV_per_atom": 94}, "structure": {"cell": {"a": 8.015, "c": 3.82}, "sites": [["Rh", "2a", 0, 0, 0], ["Pt", "8h", 0.3316, 0.3316, 0], ["Cu", "8i", 0.3396, 0, 0]], "relaxed_in": "r²SCAN", "before_relaxation": {"source": "a calculated one from the Alexandria database", "space_group": "I4/mmm", "cell": {"a": 8.106, "c": 3.859}, "sites": [["Rh", "2a", 0, 0, 0], ["Pt", "8h", 0.3316, 0.3316, 0], ["Cu", "8i", 0.3386, 0, 0]]}}, "notes_on_the_results": {"notes": ["No lower state came from starting with parallel or opposed spins."]}, "run_times": {"relaxation_and_ground_state": ["The learned potential PET-MAD, first guess at the structure, which DFT may not use (9 atoms): 13 s on 4 vCPUs (AMD EPYC).", "r²SCAN single point, 13 runs: from 12 s (9 atoms, 81 k-points, spin-polarised) to 65 s (9 atoms, 320 k-points, spin-polarised, light settings) on 4 vCPUs (Intel Xeon), summing to 7.7 min.", "r²SCAN single point, 2 runs (18 atoms, spin-polarised, light settings): 13 s (160 k-points) and 17 s (180 k-points) on 16 vCPUs (AMD EPYC).", "r²SCAN relaxation (9 atoms, 320 k-points, 5 steps): 37 s on 4 vCPUs (Intel Xeon).", "r²SCAN relaxation (9 atoms, 648 k-points, 4 steps): 6 s on 16 vCPUs (AMD EPYC).", "r²SCAN single point with band energies (9 atoms, 360 k-points, bands at 159 k-points): 31 s on 4 vCPUs (Intel Xeon).", "r²SCAN single point with density of states (9 atoms, 192 k-points, 1,536-point k-mesh for the density of states): 30 s on 4 vCPUs (Intel Xeon).", "r²SCAN+SOC single point with density of states (9 atoms, 192 k-points, 1,536-point k-mesh for the density of states): 40 s on 16 vCPUs (Intel Xeon).", "Together these used 59 vCPU-minutes."]}}